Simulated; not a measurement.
{"formula": "Ga5P3Se3", "space_group": "Pmm2", "property": "effective masses", "method": {"name": "r²SCAN without spin–orbit coupling or phonons, as the bare bands' conductivity masses, averaged over each edge's carriers at 300 K", "program": "The DFT code and BoltzTraP2 26.3.1", "known_error": "In our tests against HSE06 with spin–orbit coupling, r²SCAN's mean masses were 8% off for the electrons of 12 semiconductors and 13% off for the holes of nine, which were mostly too light."}, "notes": ["A carrier's mass is the harmonic mean over directions.", "The distance to the next band is the least at one k-point, among the states within 0.1 eV of the edge.", "Values are capped at 50 mₑ. A heavier mass is only rough, and the interpolation's noise can make it far too light.", "Coordinates of k are in the reciprocal axes of the conventional cell."], "structure": {"cell": {"a": 3.86, "b": 11.578, "c": 5.509}, "sites": [["Ga", "1a", 0, 0, 0], ["Ga", "2g", 0, 0.3365, 0.0084], ["Ga", "2h", 0.5, 0.1632, 0.4969], ["P", "1c", 0.5, 0, 0.7516], ["P", "2g", 0, 0.1667, 0.2493], ["Se", "1b", 0, 0.5, 0.2591], ["Se", "2h", 0.5, 0.3412, 0.7306]], "relaxed_in": "r²SCAN", "starting_structure": "a calculated one, made by putting other elements into a structure from the Materials Project or the Crystallography Open Database and relaxing it with the learned potential PET-OMat"}, "values": {"electron_mass_mₑ": 0.24, "electron_masses_by_direction_mₑ": {"along a": 0.16, "along c": 0.25, "along b": 0.39}, "electron_density_of_states_mass_mₑ": 0.24, "effective_density_of_conduction_states_at_300_K_per_cm3": 3e+18, "conduction_bottom_at": "zone-boundary point k = (0, 0.5, 0.5)", "distance_to_the_next_conduction_band_eV": 0.51, "hole_mass_mₑ": 0.78, "hole_masses_by_direction_mₑ": {"along a": 0.3, "along c": 1.8, "along b": "over 50"}, "hole_density_of_states_mass_mₑ": 1.9, "effective_density_of_valence_states_at_300_K_per_cm3": 6.4e+19, "valence_top_at": "zone-boundary point k = (0, 0.5, 0)", "distance_to_the_next_valence_band_eV": 0.76}, "ground_state": {"method": "r²SCAN", "program": "dft", "energy_above_hull_meV_per_atom": 6, "magnetic_order": "none"}, "notes_on_the_results": {"notes": ["Holes, whose edge lies at the zone-boundary point k = (0, 0.5, 0): 0.30 mₑ along a, 1.81 along c and 990 along b, with a harmonic mean of 0.78. Their density-of-states mass, with all bands and valleys, is 1.87 mₑ. At the edge's own wavevector, the next band lies 0.98 eV lower. Among the states within 0.1 eV of the edge, that vertical distance falls to about 0.76 eV.", "The remaining notes are on the crystal's structure and ground state.", "At its size, the gap in r²SCAN is typically 20 to 40% too narrow, by our tests, and can be under half the real one."]}, "run_times": {"this_property": ["r²SCAN single point with band energies, 2 runs (11 atoms, 32 k-points): 9 s (bands at 1 k-point) and 23 s (bands at 50 k-points) on 4 vCPUs (AMD EPYC).", "r²SCAN single point with band energies, 5 runs (11 atoms, 32 k-points): from 18 s (bands at 320 k-points) to 26 s (bands at 249 k-points) on 16 vCPUs (AMD EPYC), summing to 1.8 min.", "BoltzTraP2, band interpolation and Boltzmann transport (11 atoms, 3 bands, 710 irreducible k-points): 15 s on 4 vCPUs (Intel Xeon).", "Together these used 32 vCPU-minutes."]}}